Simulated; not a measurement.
{"formula": "Zr8C2N3", "space_group": "C2/m", "property": "surface energy and work function", "of": {"face": "(0 0 1)", "terminations": ["Zr, with Zr at 0.09 Å and 2 N at 1.00 Å beneath it as cut", "2 Zr, with C2N at 0.94 Å beneath it as cut"]}, "method": {"name": "r²SCAN on a slab", "program": "dft", "known_error": "In our r²SCAN tests, work functions were 0.2 eV too low on average and up to 0.7 (37 faces of 16 crystals), and five elements' mean surface energies within 21% of measurement; compounds' are untested."}, "notes": ["The surface stress is rough: in our test on one face of a metal, it went from 0.8 to 1.9 N/m with the mesh and the thickness.", "The slab's two sides differ, so its energy and stress are their means, and any pair of numbers is in the order of the terminations.", "The slab is bare and stoichiometric. A learned potential (PET-OMat) chose its cut and starting positions, from which r²SCAN relaxed it, with its middle held. A reconstruction may have been missed, and no other thickness was tried."], "structure": {"cell": {"a": 10.746, "b": 6.576, "c": 5.634, "beta": 91.41}, "sites": [["Zr", "4i", 0.1145, 0, 0.6781], ["Zr", "4i", 0.3803, 0, 0.3384], ["Zr", "8j", 0.1292, 0.2438, 0.1666], ["C", "4i", 0.2595, 0, 1.0009], ["N", "2a", 0, 0, 0], ["N", "4h", 0, 0.2491, 0.5]], "relaxed_in": "r²SCAN", "starting_structure": "a calculated one from the Alexandria database", "slab": {"atoms": 26, "thickness_A": 11.3, "surface_cell": {"a": 6.3, "b": 6.3, "gamma": 117.1}}}, "values": {"mean_surface_energy_J_per_m2": 2.4, "work_function_eV": [3.44, 2.93], "mean_tensile_surface_stress_averaged_over_directions_N_per_m": 2.0, "outer_atoms_move_out_from_slab_middle_A": [{"Zr": -0.21}, {"Zr": -0.18}]}, "ground_state": {"method": "r²SCAN", "program": "dft", "energy_above_hull_meV_per_atom": 97, "magnetic_order": "none"}, "notes_on_the_results": {"notes": ["The cut breaks 45.3 Zr–Zr (3.19 to 3.33 Å), 8.5 Zr–N (2.22 to 2.36 Å) and 5.7 Zr–C (2.28 to 2.37 Å) bonds per nm², for the two new faces together.", "Another cut of this face gives 2.21 J/m²."]}, "run_times": {"this_property": ["The learned potential PET-OMat, first guess at the structure, which DFT may not use (13 atoms): 11 s on 4 vCPUs (Intel Xeon).", "The learned potential PET-OMat, screening and relaxations of candidate slabs, 3 runs (at most 112 atoms): from 57 s (1 face) to 3.0 min (15 faces) on 16 vCPUs (Intel Xeon), summing to 5.3 min.", "r²SCAN relaxation in a fixed cell, 3 runs (cell with vacuum): from 36 s (26 atoms, 42 k-points, 7 steps) to 70 s (26 atoms, 36 k-points, 6 steps) on 16 vCPUs (AMD EPYC), summing to 2.8 min.", "r²SCAN single point, 3 runs: from 33 s (26 atoms, 81 k-points, cell with vacuum) to 72 s (52 atoms, 50 k-points, cell with vacuum) on 16 vCPUs (AMD EPYC), summing to 2.6 min.", "r²SCAN single point, 3 runs: from 52 s (13 atoms, 972 k-points) to 91 s (13 atoms, 1,050 k-points) on 4 vCPUs, summing to 3.6 min.", "r²SCAN relaxation in a fixed cell (26 atoms, 36 k-points, cell with vacuum, 6 steps): 57 s on 16 vCPUs (Intel Xeon).", "r²SCAN single point (26 atoms, 81 k-points, cell with vacuum): 52 s on 16 vCPUs (Intel Xeon).", "Together these used 3.6 vCPU-hours.", "These runs were for 4 cuts of its faces together."]}}